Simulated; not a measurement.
{"formula": "Sr2Au3InAl4", "space_group": "P-4m2", "property": "optical response and colour of a metal", "method": {"name": "r²SCAN", "program": "dft", "known_error": "In our tests on 21 metals, its reflectance near 633 nm missed the measured one by 4 percentage points in the median, but by 19 to 28 in copper, TiN and AuAl₂, and in an earlier test by 38 in VN."}, "notes": ["The spectrum is that of independent particles, without local fields or spin–orbit coupling. The free electrons' damping isn't calculated, but taken as 0.1 eV. The transitions between bands are smeared by 0.1 eV, and their lifetimes, which would smooth peaks and dips, are left out.", "A reflectance is a flat surface's at normal incidence, and the colour is that of its mirror reflection in daylight. They and ε are means over polarisations. The film is free-standing and has that mean ε, and the sunlight is AM1.5G. The sphere is far smaller than the wavelength, and a value for a range is a mean over photon energy. The dip is the lowest clear local minimum from 390 to 750 nm, and its place is only rough.", "r²SCAN puts the filled d bands of Au too high, so any transitions from them begin too low, in a true metal by some tenths of an eV.", "The lowest plasmon is taken as the first energy at which ε₁ rises through zero with an ε₂ under 2, or under 5 if that zero is sharp. The strongest peak of energy loss can lie far higher. Over 8 eV ε₁ often grazes zero, so the plasmon can be many eV wide, and another zero could have counted. Its energy hasn't been tested against measurement."], "structure": {"cell": {"a": 4.465, "c": 10.965}, "sites": [["Sr", "2g", 0, 0.5, 0.2549], ["Au", "1a", 0, 0, 0], ["Au", "2g", 0, 0.5, 0.6231], ["In", "1b", 0.5, 0.5, 0], ["Al", "1c", 0.5, 0.5, 0.5], ["Al", "1d", 0, 0, 0.5], ["Al", "2g", 0, 0.5, 0.8554]], "relaxed_in": "r²SCAN", "starting_structure": "a calculated one from the Alexandria database"}, "values": {"unscreened_plasma_energy_of_free_electrons_eV": 5.1, "least_unscreened_plasma_energy_over_polarisations_eV": 3.64, "polarisation_of_plasmon_and_onset": "across c", "lowest_plasmon_eV": 12.3, "interband_onset_eV": null, "reflectance_percent": {"450 nm": 50, "550 nm": 60, "633 nm": 63, "650 nm": 63}, "permittivity_at_633_nm": {"ε1": -8.0, "ε2": 17}, "dip_in_reflectance": {"wavelength_nm": 740, "reflectance_percent": 58}, "interband_ε2": {"0.5 eV": 74, "0.75 eV": 31, "1 eV": 30, "1.25 eV": 20, "1.5 eV": 16, "2 eV": 16, "3 eV": 8.9, "5 eV": 5.5}, "plasmonic_quality_−ε1/ε2_at_633_nm": 0.47, "colour_CIELAB": {"L*": 82, "a*": 0, "b*": 9, "C*": 9}, "sunlight_absorbed_by_an_opaque_piece_percent": 35, "daylight_through_a_10_nm_film_percent": 30, "width_of_hyperbolic_range_eV": 0.0, "absorption_of_a_small_sphere_in_water_um2_per_um3": {"400 to 700 nm": 22, "700 to 1350 nm": 6.0}, "mean_interband_ε2_from_800_to_2500_nm": 29}, "ground_state": {"method": "r²SCAN", "program": "dft", "energy_above_hull_meV_per_atom": 28, "magnetic_order": "none"}, "notes_on_the_results": {"notes": ["The free electrons' plasma energy is 5.10 eV (5.7 across c and 3.6 along c). The plasmon is given for light polarised across c, where the crystal conducts best. With the transitions between bands, the lowest plasmon lies at 12.30 eV, where that polarisation's ε₁ rises through zero and ε₂, with the free electrons' part, is 0.99.", "For light polarised across c, the ε₂ of the transitions between bands is already over 1 at 0.3 eV, the lowest energy that is looked at, so no onset is given. A clear window, in which it stays under 1 just above the plasmon, is looked for only where the plasmon lies under 5 eV.", "At 633 nm, depending on the polarisation, it reflects 60% across c and 68% along c, a contrast of 7 points by the unrounded values.", "The absorption of a small sphere of it in water has no strong, clear peak between 0.5 and 5 eV, but rises to 92 μm² per μm³ by 5 eV. The sphere's plasmon needs ε₁ near −3.5 and a small ε₂.", "From 3.55 eV to 4.08 eV, ε₁ is negative for one polarisation and positive for another, and that is the widest of several such stretches. But to count as hyperbolic it has to be larger in size than ε₂ in both, and no such range is 0.05 eV wide. Within that stretch it comes nearest at 3.96 eV, where ε is −3.6 + 7.3i across c and 1.4 + 10i along c."]}, "run_times": {"this_property": ["r²SCAN single point with independent-particle optics (10 atoms, 294 k-points, 147-point k-mesh for the optics, 126 bands, k·p interpolation between the k-points): 83 s on 4 vCPUs (AMD EPYC)."]}}